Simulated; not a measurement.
{"formula": "RbLiOsBr6", "space_group": "P312", "property": "altermagnetism and spin splitting", "method": {"name": "r²SCAN+rVV10", "program": "dft", "known_error": "Its classing of a given order agreed with a second analysis for all 137 antiferromagnets in our tests, so it is as sure as the calculated order and structure."}, "notes": ["These values belong to the calculated collinear order, which may well not be the real one, and another order would have others.", "The values leave out spin–orbit coupling.", "The remaining notes are on the crystal's structure and ground state.", "Without a U, the gap in r²SCAN+rVV10 of a compound with moments on an open d shell can be several times too narrow.", "With spin–orbit coupling a gap in r²SCAN+rVV10 is usually too narrow, so it needn't be nearer the real one than the gap without.", "The magnetic orders were compared without spin–orbit coupling, which is strong on Os, and can change which is lowest.", "r²SCAN+rVV10 can choose the wrong magnetic order, or give one to a crystal that really has none."], "caution": "The crystal's structure or ground state is in some doubt; see the notes after the results.", "values": {"is_altermagnet": false, "largest_spin_moment_within_a_sphere_μB": 1.26}, "structure": {"cell": {"a": 6.682, "c": 7.565}, "sites": [["Rb", "1a", 0, 0, 0], ["Li", "1d", "1/3", "2/3", 0.5], ["Os", "1f", "2/3", "1/3", 0.5], ["Br", "6l", 0.3751, 0.0198, 0.6918]], "relaxed_in": "r²SCAN+rVV10", "starting_structure": "a calculated one from the Alexandria database"}, "ground_state": {"method": "r²SCAN+rVV10", "program": "dft", "energy_above_hull_meV_per_atom": 73, "magnetic_order": "antiferromagnetic", "kind_of_order_is_decided_in_this_method": false}, "notes_on_the_results": {"notes": ["In the calculated order, spins are parallel out to 6.68 Å, and opposed in all of the Os–Os pairs at 7.56 Å and in all at 10.09 Å. The real crystal's pattern can be another.", "It isn't an altermagnet, since a translation takes one spin's atoms to the other's, which makes the two spins' bands the same at every k-point. None of the orders that were searched is one.", "The remaining notes are on the crystal's structure and ground state.", "The magnetic order is undecided, since the lowest states are too close to rank with confidence.", "The gap depends on the order: in r²SCAN+rVV10 and on the same k-points, another state, with a net moment of 2.0 μB per formula unit, has a gap that is 0.06 eV narrower.", "By the formula's charges, its Os has four 5d electrons, and in an octahedron spin–orbit coupling usually leaves such an ion with no moment (J = 0). So the real crystal may well have no moments on Os, and no order of them. In our tests K₂OsBr₆ and Ba₂YIrO₆ kept their moments even with the coupling, though both are really non-magnetic (Warzanowski et al., doi:10.1103/PhysRevB.108.125120, 2023; and Hammerath et al., arXiv:1707.06027, 2017)."]}}